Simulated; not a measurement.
{"formula": "Sc6Rh5Si", "space_group": "Cmmm", "property": "plasma frequency and Fermi velocity", "method": {"name": "r²SCAN", "program": "The DFT code and BoltzTraP2 26.3.1", "known_error": "In our tests on 28 metals, its plasma frequencies missed the measured ones by 13% in the median and were mostly too high, most of all in the magnets Fe and FeSn, at 1.7 and 2.6 times the measured."}, "notes": ["BoltzTraP2 interpolated the bands from 3210 irreducible k-points. The sums over the Fermi surface are at 300 K, without spin–orbit coupling. The plasma frequency is Drude's, unscreened. All electrons are taken to have one mean free path λ, which isn't calculated. Correlations that make electrons heavier are left out."], "structure": {"cell": {"a": 4.536, "b": 13.67, "c": 6.5}, "sites": [["Sc", "4k", 0, 0, 0.2453], ["Sc", "8n", 0, 0.3318, 0.2486], ["Rh", "2b", 0.5, 0, 0], ["Rh", "4i", 0, 0.167, 0], ["Rh", "4j", 0, 0.1654, 0.5], ["Si", "2c", 0.5, 0, 0.5]], "relaxed_in": "r²SCAN", "starting_structure": "a calculated one from the Alexandria database"}, "values": {"plasma_frequency_eV": 3.81, "rms_fermi_velocity_1e5_m_per_s": 5.13, "resistivity_times_mean_free_path_1e-16_ohm_m2": 18.4, "lowest_plasma_frequency_eV": 3.56, "highest_plasma_frequency_eV": 4.0, "resistivity_times_mean_free_path_along_best_axis_1e-16_ohm_m2": 17.1, "resistivity_times_mean_free_path_along_worst_axis_1e-16_ohm_m2": 19.8}, "ground_state": {"method": "r²SCAN", "program": "dft", "energy_above_hull_meV_per_atom": 82, "magnetic_order": "none"}, "notes_on_the_results": {"notes": ["The plasma frequency is 4.00 eV along b, 3.86 along a and 3.56 along c, with a root mean square of 3.81. On their own k-mesh, these sums have 0.35 states per eV and atom at the Fermi level.", "The resistivity times λ is 17.1 × 10⁻¹⁶ Ω m² along b, 18.6 along a and 19.8 along c, with a harmonic mean of 18.4."]}, "run_times": {"this_property": ["r²SCAN single point with band energies, 12 runs (12 atoms, 216 k-points): from 9 s (bands at 72 k-points) to 32 s (bands at 1,070 k-points) on 16 vCPUs, summing to 4.1 min.", "BoltzTraP2, band interpolation and Boltzmann transport, 4 runs (12 atoms, 7 bands): from 4 s (72 irreducible k-points) to 12 s (1,197 irreducible k-points) on 4 vCPUs (AMD EPYC), summing to 26 s.", "BoltzTraP2, band interpolation and Boltzmann transport (12 atoms, 7 bands, 3,210 irreducible k-points): 48 s on 32 vCPUs (AMD EPYC).", "Together these used 93 vCPU-minutes."]}}